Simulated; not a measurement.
{"formula": "K2AuSb", "space_group": "Cmcm", "property": "Raman spectrum", "method": {"name": "harmonic modes at Γ, from force constants by displacements in r²SCAN+rVV10, and Born charges and Raman tensors by perturbation theory in r²SCAN, with Placzek's formula for a powder's areas at 532 nm and 300 K, off resonance", "program": "The DFT code, with our own scripts for the modes, their symmetries and their areas", "known_error": "In our tests on 40 insulators, half of 110 measured Raman lines were met within 1.4%, and nine in ten within 7%; the line of largest area was the one that is measured strongest in 8 of 10 crystals (whose spectra we took from memory), and no efficiency was set against a measured one."}, "notes": ["Strongest means of largest area. Widths aren't calculated, and a narrow line may stand taller.", "Only a few kinds of bond are examined in naming a mode's motion, so it may also stretch others.", "The values leave out spin–orbit coupling.", "The remaining notes are on the crystal's structure and ground state.", "Without spin–orbit coupling, a narrow gap in r²SCAN+rVV10 of a compound of Sb, Te, Hg or Tl can be too wide as well as too narrow."], "caution": "Some of these results are doubtful; see the notes after them.", "values": {"lines_allowed_by_symmetry": 9, "strongest_line_cm-1": 109, "strongest_line_percent_of_area": 32, "strongest_line_efficiency_1e-9_per_cm_per_sr": 2100, "total_efficiency_1e-9_per_cm_per_sr": 6400, "lines": [{"frequency_cm-1": 55, "symmetry": "B1g", "area_percent_of_strongest": 22, "kinetic_energy_and_motion": "Sb 68%, K 32%"}, {"frequency_cm-1": 84, "symmetry": "B1g", "area_percent_of_strongest": 4, "kinetic_energy_and_motion": "K 89%"}, {"frequency_cm-1": 85, "symmetry": "Ag", "area_percent_of_strongest": 11, "kinetic_energy_and_motion": "K 99%"}, {"frequency_cm-1": 98, "symmetry": "B2g", "area_percent_of_strongest": 2, "kinetic_energy_and_motion": "K 100%"}, {"frequency_cm-1": 109, "symmetry": "B3g", "area_percent_of_strongest": 100, "kinetic_energy_and_motion": "Sb 56%, K 44%"}, {"frequency_cm-1": 128, "symmetry": "B1g", "area_percent_of_strongest": 1, "kinetic_energy_and_motion": "K 80%, Sb 20%"}, {"frequency_cm-1": 131, "symmetry": "Ag", "area_percent_of_strongest": 90, "kinetic_energy_and_motion": "K 69%, Sb 31%"}, {"frequency_cm-1": 136, "symmetry": "B3g", "area_percent_of_strongest": 22, "kinetic_energy_and_motion": "K 56%, Sb 44%"}, {"frequency_cm-1": 162, "symmetry": "Ag", "area_percent_of_strongest": 57, "kinetic_energy_and_motion": "Sb 68%, K 32%; stretches Au–Sb"}], "optical_modes_by_where_symmetry_allows_them": {"Raman": "3Ag + 3B1g + B2g + 2B3g", "infrared": "3B1u + 4B2u + 3B3u", "neither Raman nor infrared": "2Au"}, "mean_electronic_permittivity": 6.99}, "structure": {"cell": {"a": 10.383, "b": 7.841, "c": 6.458}, "sites": [["K", "8g", 0.1701, 0.3329, 0.25], ["Au", "4a", 0, 0, 0], ["Sb", "4c", 0, 0.7308, 0.25]], "relaxed_in": "r²SCAN+rVV10", "starting_structure": "a calculated one from the Materials Project"}, "ground_state": {"method": "r²SCAN+rVV10", "program": "dft", "energy_above_hull_meV_per_atom": 0, "magnetic_order": "none"}, "notes_on_the_results": {"notes": ["The line at 131 cm⁻¹ is 90% as strong as the strongest, so a small error could make them change places.", "In the vibration at 109 cm⁻¹, with the largest move of an atom taken as 0.1 Å, the first-order changes of length include −0.06 to +0.06 Å for Au–Sb (2.66 Å long).", "With a least direct gap of only 1.28 eV in r²SCAN+rVV10, the Raman strengths are rough, and in our test a gap of 1.2 eV gave ZnO the wrong strongest line. They grow fast as a gap narrows, so any error in the gap shows in them, and a laser of 2.33 eV that is near the real gap, or above it, gives other strengths, by resonance.", "A separate calculation of its harmonic spectrum, by frozen waves, found no imaginary mode at its own wavevectors."]}, "run_times": {"this_property": ["r²SCAN+rVV10 finite-difference Γ-point phonons with their ground state (8 atoms, 105 k-points): 61 s on 16 vCPUs (AMD EPYC).", "r²SCAN DFPT permittivity and Born charges with their ground state (8 atoms, 105 k-points, further k-points of its own for the field's response): 35 s on 16 vCPUs (Intel Xeon).", "r²SCAN DFPT Raman tensors and χ⁽²⁾ with their ground state (8 atoms, 4×4×4 k-mesh, 810-point k-mesh for the density and further k-points of its own for the field's response): 9.4 min on 16 vCPUs (Intel Xeon).", "Together these used 2.9 vCPU-hours."]}}